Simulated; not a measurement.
{"formula": "La2O3", "space_group": "P-3m1", "property": "point defect", "of": {"defect": "Ti on La's site"}, "method": {"name": "DD-RSH-CAM supercell at one k-point, with the atoms relaxed from where r²SCAN left them after a search in PBEsol, and corrected for its size, with r²SCAN's changes of energy in a larger supercell of 120 atoms", "program": "VASP 6.6.1, with our DFT code for the band gap and the permittivities, and pydefect 0.10.1 for the correction", "known_error": "Only four levels of V to Ni in semiconductors were checked, which were 0.5 eV from measured ones on average and up to 1.2; those tests had no larger supercell and no relaxation in the hybrid. This method failed a later check on 3d metals on a host atom's site, though it would have passed without the cases in Ge. It missed 4 of 13 measured levels, and we allowed at most a fifth. With each missed one put at a band edge, it was off by 27% of the gap on average, and a guess of mid-gap by 28%. That leaves out 32 more, which it hadn't settled or hadn't been run for. Of the 8 in hosts other than Ge it missed 1, and was off by 19%, against that guess's 23%."}, "notes": ["Charges from +2 to −3 were calculated, in a supercell of 60 atoms whose images lie 10.0 Å apart. There, at one mean-value k-point, away from Γ, VASP relaxed 29 defect structures with PBEsol, and then, with r²SCAN, the best at each charge that the defect held. A relaxation stops, often at its first step in the second functional, once it is predicted to gain under 4 meV more in the first or 8 meV in the second, and that gain is counted. One that runs out of steps may have up to 50 meV left. The size correction (after Kumagai and Oba) uses a static permittivity of 26 to 27 by axis.", "Each charge's spin was chosen at a k-point that splits degenerate levels, and in PBEsol unless another came close there, so a higher one may be the true one. Only the nearest neighbours are listed, so longer bonds may be left out.", "In our tests on nine oxides of Zn, Cd or main-group metals, DD-RSH-CAM's gap was always wider than the measured one, by 0.7 eV on average. So this gap may be too wide, and levels may lie nearer one edge or both than is given.", "The remaining notes are on the crystal's structure and ground state.", "The gap in r²SCAN is typically 20 to 30% too narrow, by our tests."], "caution": "Some of these results are doubtful; see the notes after them.", "structure": {"cell": {"a": 3.935, "c": 6.126}, "sites": [["La", "2d", "1/3", "2/3", 0.2461], ["O", "1a", 0, 0, 0], ["O", "2d", "1/3", "2/3", 0.6461]], "relaxed_in": "r²SCAN", "starting_structure": "a calculated one from the Materials Project"}, "values": {"host_band_gap_eV": 6.29, "stable_charges": null, "transition_levels": [{"charges": "+1/0", "above_valence_band_eV": 4.21, "below_conduction_band_eV": 2.08}, {"charges": "0/-2", "above_valence_band_eV": null, "below_conduction_band_eV": null}, {"charges": "-2/-3", "above_valence_band_eV": 6.18, "below_conduction_band_eV": 0.11}], "capture_of_a_carrier": {"charge_before": 0, "captures": "hole", "zero_phonon_line_eV": 4.21, "relaxation_energy_eV": 1.58, "mean_phonon_energy_meV": 72, "huang_rhys_factor": 22.0, "classical_barrier_to_nonradiative_capture_eV": 1.09, "emission_peak_if_radiative_eV": 2.63, "emission_width_at_300_K_eV": 0.85}}, "ground_state": {"method": "r²SCAN", "program": "our DFT code", "energy_above_hull_meV_per_atom": 0, "magnetic_order": "none"}, "notes_on_the_results": {"notes": ["VASP then relaxed the perfect cell and five of the defect's structures in DD-RSH-CAM, on the same lattice. The perfect cell's atoms moved by up to 0.01 Å, which gained 0.04 eV, and the defect's structures were given the same moves beforehand. The valence-band top is the perfect cell's highest level, moved by r²SCAN's step from its k-point to the true top. The gap of 6.29 eV is DD-RSH-CAM's by our DFT code on r²SCAN's structure, less the 0.03 eV by which relaxing narrowed it at the cell's k-point. DD-RSH-CAM's share of exact exchange falls from 100% at short range to 22% at long range, which is the inverse of the crystal's electronic permittivity, and is half way between at 0.3 Å.", "At a charge of −1 it was run only without spin, between two states that have spin. So a lower state there may have been missed, and the level that skips it isn't settled.", "With r²SCAN, VASP also relaxed the states that are stable or nearly so in a larger supercell, of 120 atoms whose images lie 13.6 Å apart, and corrected them likewise. That changed their energies by −0.02 eV at +1, +0.02 eV at 0, +0.05 eV at −1, +0.04 eV at −2 and +0.24 eV at −3. DD-RSH-CAM wasn't run in that cell, and its energies at those charges are given the same changes. A still larger cell might move a level by up to as much again, either way.", "As the Fermi level rises through the gap, the defect's charge seems to go from +1 to 0, then −2, then −3. (+1/0) lies 4.21 eV above the valence-band top and 2.08 eV below the conduction-band bottom. (0/−2) isn't settled, and came out 5.70 eV above the valence-band top and 0.59 eV below the conduction-band bottom. It takes more than one electron at once (negative U), and there the charge −1 lies 0.20 eV higher. (−2/−3) lies 6.18 eV above the valence-band top and 0.11 eV below the conduction-band bottom.", "Counting from the valence-band top, the study from r²SCAN's energies, in HSE06's gap of 5.3 eV, has (+1/0) at 4.24 eV; (0/−1) at 4.58 eV; (−1/−2) at 4.81 eV; (−2/−3) at 5.15 eV. That puts (+1/0) 1.05 eV, (0/−1) 0.71 eV, (−1/−2) 0.48 eV and (−2/−3) 0.14 eV below HSE06's conduction-band bottom.", "At a charge of +1, it has 4 O at 1.82 Å, where La had 7 O at 2.36 to 2.73 Å (of which 3 O are now 3.54 Å away), and lies 0.8 Å off the site. At a charge of 0, with one unpaired electron and 98% of the atoms' spin on one Ti, it has 4 O at 1.94 to 1.98 Å, where La had 7 O at 2.36 to 2.73 Å (of which 3 O are now 3.40 Å away), and lies 0.6 Å off the site. At a charge of −2, with one unpaired electron and 83% of the atoms' spin on one Ti, it has 4 O at 1.95 to 2.29 Å, where La had 7 O at 2.36 to 2.73 Å (of which 3 O are now 3.38 to 3.72 Å away), and lies 0.9 Å off the site. At a charge of −3, it has 3 O at 1.92 to 1.95 Å, where La had 7 O at 2.36 to 2.73 Å (of which 4 O are now 3.26 to 3.55 Å away), and lies 0.5 Å off the site, and one O atom has moved 1.3 Å away from the defect's site.", "The defect's own relaxation in DD-RSH-CAM gained 0.05 eV at +1, 0.07 eV at 0, 0.04 eV at −1, 0.06 eV at −2 and 0.06 eV at −3.", "At a charge of 0 the defect can capture a hole from the valence-band top, which frees 4.21 eV. The atoms then move, by 2.9 amu^½ Å in mass-weighted distance, and give 1.58 eV to phonons, so the emission peaks at 2.63 eV. Of that relaxation, 0.37 eV is the correction for the cell's size, mostly for the ions' polarisation beyond it. The motion and its forces are only those within the cell. By the forces that set off that motion, the phonons' mean energy is 72 meV, and so the Huang–Rhys factor is 22. That makes the band 0.79 eV wide at half its height in the cold, and 0.85 eV at 300 K. The two states' parabolas cross 1.1 eV up, which is the classical barrier to capture without light. Any error in DD-RSH-CAM's gap passes into these energies. Stiff modes rule the phonons' mean energy, so the Huang–Rhys factor is a lower bound. This isn't the light of a transition within Ti's own d or f shells, which wasn't calculated. This hybrid's light wasn't checked against measurement.", "Where Ti has a partly filled d or f shell, its levels are less sure, since its starting structures and spins come from semilocal functionals, and a hybrid too can misplace such a shell. Much of the conduction-band bottom lies on La, whose 4f levels r²SCAN misplaces, so the defect's levels are less sure than usual. That near the conduction-band bottom, and at so high a charge, (−2/−3) may not lie in the gap at all, given the error of the correction for the cell's size.", "In r²SCAN another spin lay about as low at a charge of −1 and −3. The hybrid may not have been run with that spin, so such a charge may be more stable than it seems here.", "The functionals r²SCAN and HSE06 agree that this defect can turn positive (a donor level) or negative (an acceptor level), but not on its charges: in r²SCAN it is stable at a charge of +1, 0, −1, −2 and −3; in HSE06 at +1, 0, −1 and −2. A level counts here however deep it is, and needn't dope the crystal. The defect has no settled list of charges in DD-RSH-CAM. Of the levels that can be compared, (+1/0) differs most: r²SCAN, HSE06 and DD-RSH-CAM put it 80%, 75% and 67% of the way up their gaps, and differ by 13% of the gap. Levels that aren't settled in DD-RSH-CAM are left out of this comparison, and the functionals may differ more on those. These results aren't independent: each hybrid starts from r²SCAN's structures and spins and tries no other charge, and r²SCAN takes HSE06's band edges.", "Across a series of dopants on La's site in this crystal, r²SCAN and HSE06 mostly agree on the trend of the levels that both give as values. Among 10 dopants, 46 pairs of those levels have the same charges and lie at least 5% of the gap apart in some functional, and both put 45 of these pairs in the same order. That leaves out any level that one of them doesn't settle, on which they may agree less. On whether a dopant can turn positive, negative, both or neither anywhere in the gap, they agree for 9 of the 9 whose stable charges both give. DD-RSH-CAM has too few of those levels to be compared."]}, "run_times": {"this_property": ["Our DFT code, r²SCAN DFPT permittivity and Born charges with their ground state (5 atoms, 144 k-points, further k-points of its own for the field's response): 5 s on 16 vCPUs (Intel Xeon).", "Our DFT code, RPA@r²SCAN dielectric matrix at one q-point with its ground state (5 atoms, 9 k-points, 738 empty bands, 150 eV screening cutoff): 7 s on 4 vCPUs (AMD EPYC).", "Our DFT code, DD-RSH-CAM single point (5 atoms, 75 k-points): 6 s on 16 vCPUs (AMD EPYC).", "Our DFT code, DD-RSH-CAM's screened stand-in single point with band energies (5 atoms, 75 k-points, bands at 7 k-points): 91 s on 16 vCPUs (AMD EPYC).", "Our DFT code, r²SCAN single point (5 atoms, 144 k-points): 5 s on 4 vCPUs (AMD EPYC).", "Our DFT code, HSE06 single point with band energies (5 atoms, 75 k-points, bands at 7 k-points): 27 s on 16 vCPUs (AMD EPYC).", "Our DFT code, r²SCAN single point with band energies (5 atoms, 288 k-points, bands at 4 k-points): 5 s on 4 vCPUs (AMD EPYC).", "Our DFT code, r²SCAN DFPT Γ-point phonons, permittivity and Born charges with their ground state (5 atoms, 144 k-points, further k-points of its own for the field's response): 17 s on 4 vCPUs (AMD EPYC).", "pydefect, finite-size charge corrections, 43 runs: 1 to 4 s each on 4 vCPUs, summing to 2.0 min.", "Its runs, timed or not, include those on the perfect crystal, and the semilocal search for the defect's structures."]}}